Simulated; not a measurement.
{"formula": "Ba2Ac2Fe4O11", "space_group": "Cmmm", "property": "relaxed structure and formation energy", "method": {"name": "r²SCAN+U (U = 2.5 eV on Fe)", "program": "dft", "known_error": "On oxides and halides with a U in our tests, it missed measured formation enthalpies by 0.03 eV per atom and volumes by 1% on average."}, "notes": ["A learned potential took the relaxation's first steps, and DFT finished it. No distortion of lower symmetry was looked for, except any that an order of spins or orbitals brings, so the crystal may be unstable against one.", "The values with spin–orbit coupling rest on a further run, with no atom moved and the spins started along c. All the others leave it out.", "The hull is built from a list of measured and predicted phases of these elements, in the same method. Most of those were relaxed by a learned potential and then loosely by DFT, which in a few left the potential's cell as it was.", "The energies of the metals with a U, and of O₂, F₂ and Cl₂, each have a shift that is fitted to measured formation enthalpies.", "A label such as Fe1 counts that element's sites, in the structure's order.", "The formation energy is relative to bcc Ba, Fe's fitted energy, fcc Ac and O₂'s fitted energy.", "Our list of phases has no other structure of this formula, so none was compared.", "Actinium has no stable isotope, so this crystal is radioactive.", "Its gap is called direct or indirect in the zone of the magnetic cell, which is twice as large as the crystal's primitive cell and folds its bands.", "In our tests on oxides, the gap in r²SCAN with a U missed measured ones by 0.5 eV on average, and was about as often too wide as too narrow.", "r²SCAN+U can choose the wrong magnetic order, or give one to a crystal that really has none."], "values": {"formation_energy_eV_per_atom": -2.632, "energy_above_hull_meV_per_atom": 0, "band_gap_eV": 2.27, "gap_is_direct": false, "least_direct_gap_eV": 2.55, "density_g_per_cm3": 7.33, "volume_Å3_per_atom": 13.45, "magnetic_order": "antiferromagnetic", "kind_of_order_is_decided_in_this_method": true, "net_moment_μB_per_formula_unit": 0.0, "formation_energy_with_spin_orbit_eV_per_atom": -2.629, "band_gap_with_spin_orbit_eV": 2.27, "dimensions_of_bonding": 3, "is_polar": false, "nearest_neighbours_Å": {"Fe–O": 1.88, "Ac–O": 2.66, "Ba–O": 2.83}, "neighbours": {"Ba": "12 O at 2.83 to 3.13 Å [BaO₁₂ cuboctahedron]", "Fe1": "5 O (1 at 1.88, 2 at 1.97 and 2 at 2.05 Å) [FeO₅ square pyramid]", "Fe2": "6 O (4 at 1.99 and 2 at 2.11 Å) [FeO₆ octahedron, angles 84 to 96°]", "Ac": "10 O at 2.66 to 2.75 Å", "O1": "2 Fe at 1.99 Å (180° apart) and 4 Ac at 2.75 Å", "O2 and O5": "2 Fe at 1.97 to 2.11 Å (152 to 165° apart), 2 Ac at 2.66 to 2.67 Å and 2 Ba at 2.97 to 3.13 Å", "O3": "2 Fe at 1.99 Å (177° apart), 2 Ac at 2.71 Å and 2 Ba at 2.87 Å", "O4": "2 Fe at 1.88 and 1.99 Å (180° apart) and 4 Ba at 2.83 Å"}, "shortest_distances_of_other_pairs_Å": {"Fe–Ac": 3.39, "Ba–Fe": 3.41, "Ac–Ac": 3.8, "Fe–Fe": 3.87, "Ba–Ac": 3.98, "Ba–Ba": 3.98}, "lowest_mixture_of_other_formulas": [{"formula": "AcFeO3", "space_group": "R-3c", "share_of_atoms": 0.526, "formation_energy_eV_per_atom": -2.849, "structure_is_by_analogy": true}, {"formula": "Ba2Fe2O5", "space_group": "P2_1/c", "share_of_atoms": 0.474, "formation_energy_eV_per_atom": -2.365, "structure_is_from": "the Materials Project"}], "energy_above_that_mixture_meV_per_atom": -11}, "structure": {"cell": {"a": 8.077, "b": 15.899, "c": 3.979}, "sites": [["Ba", "4e", 0.25, 0.25, 0], ["Fe", "4j", 0, 0.1313, 0.5], ["Fe", "4j", 0, 0.3749, 0.5], ["Ac", "4g", 0.265, 0, 0], ["O", "2c", 0.5, 0, 0.5], ["O", "4i", 0, 0.0997, 0], ["O", "4i", 0, 0.3785, 0], ["O", "4j", 0, 0.2497, 0.5], ["O", "8q", 0.2401, 0.1114, 0.5]], "relaxed_in": "r²SCAN+U (U = 2.5 eV on Fe)", "before_relaxation": {"source": "a guess, made by putting other elements into another crystal's structure, and relaxing or resizing it with learned potentials", "space_group": "Cmmm", "cell": {"a": 8.088, "b": 15.871, "c": 3.971}, "sites": [["Ba", "4e", 0.25, 0.25, 0], ["Fe", "4j", 0, 0.1314, 0.5], ["Fe", "4j", 0, 0.3755, 0.5], ["Ac", "4g", 0.2631, 0, 0], ["O", "2c", 0.5, 0, 0.5], ["O", "4i", 0, 0.0995, 0], ["O", "4i", 0, 0.3784, 0], ["O", "4j", 0, 0.2499, 0.5], ["O", "8q", 0.2389, 0.111, 0.5]]}}, "notes_on_the_results": {"notes": ["Through its 12 O, Ba shares faces with 4 Ba, 8 Fe and 2 Ac, and corners with 4 Ba and 8 Ac. Through its 5 O, Fe1 shares faces with 4 Ba, edges with 4 Ac, and corners with 5 Fe (Fe–O–Fe 152 to 180°). Through its 6 O, Fe2 shares faces with 4 Ba and 4 Ac, and corners with 6 Fe (Fe–O–Fe 165 to 180°). Through its 10 O, Ac shares faces with 2 Ba, 4 Fe and 3 Ac, edges with 4 Fe and 1 Ac, and corners with 8 Ba and 2 Ac.", "The relaxed crystal is itself among the listed phases, one built by analogy with a form of Ba₂Nd₂Fe₄O₁₁.", "Occupations of the d shells' natural orbitals, out of 1 for each spin, with U = 2.5 eV on Fe: Fe1, majority 1.00 × 3, 0.98 × 2 and minority 0.29, 0.24, 0.15, 0.14, 0.10; Fe2, majority 1.00 × 3, 0.99, 0.98 and minority 0.29, 0.26, 0.11, 0.10 × 2."]}, "run_times": {"relaxation_and_ground_state": ["The learned potential PET-OMat, first guess at the structure, which DFT may not use (19 atoms): 8 s on 4 vCPUs (AMD EPYC).", "r²SCAN+U single point, 14 runs (19 atoms): from 22 s (63 k-points, light settings) to 2.6 min (32 k-points, spin-polarised) on 4 vCPUs (AMD EPYC), summing to 10 min.", "r²SCAN+U single point, 23 runs (spin-polarised): from 13 s (38 atoms, 36 k-points, light settings) to 37 s (38 atoms, 40 k-points, light settings) on 16 vCPUs, summing to 9.3 min.", "r²SCAN+U relaxation, 2 runs (spin-polarised): 84 s (38 atoms, 16 k-points, 8 steps) and 1.9 min (19 atoms, 72 k-points, 7 steps) on 16 vCPUs (AMD EPYC).", "r²SCAN+U single point with band energies, 5 runs (38 atoms, spin-polarised): from 26 s (16 k-points, bands at 13 k-points) to 92 s (75 k-points, bands at 34 k-points) on 16 vCPUs, summing to 4.7 min.", "r²SCAN+U+SOC single point with band energies (38 atoms, 16 k-points, bands at 13 k-points): 4.5 min on 16 vCPUs (AMD EPYC).", "Together these used 6.5 vCPU-hours."]}}